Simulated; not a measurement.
{"formula": "K3GdGe3O8(OH)2", "space_group": "Pnma", "property": "band gap", "method": {"name": "HSE06, without phonons or spin–orbit coupling", "program": "dft", "known_error": "In our tests on crystals other than halides to which it gave 4 to 6 eV, HSE06 missed 14 measured band gaps by 0.4 eV on average, nearly always too narrow, and 28 edges of absorption by as much, either way."}, "notes": ["HSE06 with spin–orbit coupling isn't set up here for magnets.", "The remaining notes are on the crystal's structure and ground state.", "r²SCAN can choose the wrong magnetic order, or give one to a crystal that really has none."], "caution": "The crystal's structure or ground state is in some doubt; see the notes after the results.", "values": {"band_gap_eV": 5.51, "gap_type": "direct", "valence_top_at": "Γ", "conduction_bottom_at": "Γ", "least_direct_gap_eV": 5.51, "band_gap_with_spin_orbit_eV": null}, "structure": {"cell": {"a": 13.74, "b": 13.639, "c": 6.081}, "sites": [["K", "4c", 0.1292, 0.25, 0.078], ["K", "8d", 0.132, 0.0188, 0.4141], ["Gd", "4c", 0.4573, 0.25, 0.9166], ["Ge", "4c", 0.2449, 0.25, 0.5865], ["Ge", "8d", 0.0993, 0.5981, 0.9124], ["O", "4c", 0.1203, 0.25, 0.5727], ["O", "4c", 0.2954, 0.25, 0.8443], ["O", "8d", 0.0323, 0.6289, 0.1443], ["O", "8d", 0.0403, 0.6251, 0.6696], ["O", "8d", 0.1314, 0.0295, 0.917], ["O", "8d", 0.2189, 0.6472, 0.9226], ["H", "8d", 0.0715, 0.0688, 0.8851]], "relaxed_in": "r²SCAN", "starting_structure": "a measured one from the Crystallography Open Database"}, "ground_state": {"method": "r²SCAN", "program": "dft", "energy_above_hull_meV_per_atom": 0, "band_gap_eV": 4.27, "magnetic_order": "ferromagnetic", "kind_of_order_is_decided_in_this_method": false}, "notes_on_the_results": {"notes": ["Both edges belong to the majority spin.", "The remaining notes are on the crystal's structure and ground state.", "The magnetic order is undecided, since the lowest states are too close to rank with confidence."]}, "run_times": {"this_property": ["HSE06 single point (76 atoms, 4 k-points, spin-polarised): 80 s on 32 vCPUs (Intel Xeon)."]}}